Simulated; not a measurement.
{"formula": "CaThBr6", "space_group": "C2/m", "property": "band gap", "method": {"name": "HSE06, without phonons or spin–orbit coupling, but for the values that name the coupling", "program": "dft"}, "notes": ["HSE06's band edges were sought on its k-mesh, at points where the ground state's bands lie at or near their edges, and where its own levels pointed to a narrower gap. So a place that symmetry doesn't fix is usually taken from those bands, and is only rough.", "The change that spin–orbit coupling makes to the gap is from HSE06 made self-consistent with it.", "Coordinates of k are in the reciprocal axes of the conventional cell."], "structure": {"cell": {"a": 7.097, "b": 11.73, "c": 7.089, "beta": 107.04}, "sites": [["Ca", "2a", 0, 0, 0], ["Th", "2d", 0, 0.5, 0.5], ["Br", "4i", 0.249, 0, 0.7438], ["Br", "8j", 0.2449, 0.3342, 0.7496]], "relaxed_in": "r²SCAN+rVV10", "starting_structure": "a calculated one from the Alexandria database"}, "values": {"band_gap_eV": 4.81, "gap_type": "indirect", "valence_top_at": "near k = (0.61, 0, −0.61)", "conduction_bottom_at": "zone-boundary point k = (0, 1, 0)", "least_direct_gap_eV": 4.94, "least_direct_gap_at": "zone-boundary point k = (0, 1, 0)", "band_gap_with_spin_orbit_eV": 4.78, "least_direct_gap_with_spin_orbit_eV": 4.9}, "ground_state": {"method": "r²SCAN+rVV10", "program": "dft", "energy_above_hull_meV_per_atom": 53, "band_gap_eV": 4.19, "band_gap_with_spin_orbit_eV": 4.08, "magnetic_order": "none"}, "notes_on_the_results": {"notes": ["The remaining notes are on the crystal's structure and ground state.", "Another structure of this formula, one from the Materials Project in space group Pmma, lies 10 meV per atom below the crystal."], "on_the_method": {"known_error": "In our tests on ten ionic halides to which it gave 4 to 6 eV, HSE06 was 1.1 to 2.6 eV narrower than the measured band gap."}}, "run_times": {"this_property": ["HSE06 single point with band energies, 2 runs (8 atoms): 12 s (18 k-points, bands at 3 k-points) and 20 s (3×3×3 k-mesh, bands at 9 k-points) on 16 vCPUs (Intel Xeon).", "HSE06+SOC single point with band energies (8 atoms, 18 k-points, bands at 3 k-points): 36 s on 16 vCPUs (Intel Xeon).", "Together these used 18 vCPU-minutes."]}}